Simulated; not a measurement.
{"material": "amorphous SiO₂/largely crystalline HfO₂ with an oxide layer of 50% Ge and 50% Lu", "family": "dipole layers between amorphous silica and largely crystalline hafnia", "design": {"dopant": "Ge", "codopant": "Lu", "share": 50}, "added_cations_1e14_per_cm2": {"Ge": 3.63, "Lu": 3.63}, "method": "Learned potentials made this structure. NEP89 quenched the two films, and PET-MAD relaxed them, and then, with every mass set to 25 u, melted the middle of the stack at 5000 K, held it at 3200 K for 4.5 ps, cooled it to 1400 K in 9 ps and then to 100 K, and relaxed it. r²SCAN at 500 eV (PAW, Γ point, dipole correction) then relaxed it for up to 12 steps, towards 0.12 eV/Å. Atoms tagged 0 stayed where the potentials put them, and those tagged 2 moved as one body. The undoped stacks' and crystalline oxides' values were calculated beforehand in the DFT code, with the same PAW files. A threshold shift is the vacuum step of a blank, which is the same stack with a layer of HfO₂, less this stack's.", "check_against_measurements": "This method missed its check: for six elements, differences between mean shifts were 0.32 V off, where 0.25 was allowed and predicting no change gives 0.44. That supports a large change's direction, and not its size. The other quantities are unchecked. No measured shift was compared for Ge. No measured shift was compared for Lu.", "limits": "There is no silicon channel, gate metal or fixed charge, and the layer was put at the interface by hand. The potentials have no explicit long-range electrostatics. PET-MAD's energies favour large dipoles more than r²SCAN's do, so it probably exaggerates differences between layers. The slab's free faces can set its gap. The melt's height is fixed by an assumed volume for each oxide, which the added thickness mostly repeats.", "note": "This is one small glass. Its step scatters from glass to glass by 0.6 to 1.2 V, depending on the layer, so only the mean of many is a prediction. A state's shares are as the DFT code divides it among the atoms, and another division would give other shares.", "zero_of_the_shifts": "The blank only adds HfO₂ to HfO₂, which should shift nothing, yet its vacuum step lies 0.26 ± 0.05 V from that of the stack with no layer, for an unknown cause. So the zero of these shifts is unsure by about that much, and those from the blank were mostly more negative than the measured ones. This layer's mean shift is negative from the blank and positive from the stack with no layer, so the calculation doesn't show which way it moves a threshold.", "threshold_shift_of_all_cells_V": {"mean": -0.124, "standard_error": 0.075, "cells": 124, "mean_from_the_stack_with_no_layer": 0.142}, "r2SCAN": {"vacuum_step_hafnia_less_silica_eV": -2.591, "slab_gap_eV": 3.724, "highest_filled_state_shares": {"O": 0.91, "Si": 0.03, "Hf": 0.0, "Ge": 0.0, "Lu": 0.06}, "lowest_empty_state_shares": {"O": 0.47, "Si": 0.01, "Hf": 0.42, "Ge": 0.08, "Lu": 0.02}, "threshold_shift_V": 0.733, "largest_force_left_eV_per_angstrom": 0.304, "dopants": {"Ge": {"effective_coordination_number": 4.17, "oxygen_bond_angstrom": 1.78, "share_of_its_oxygens_on_Si": 0.44, "share_of_its_oxygens_on_Hf": 0.44}, "Lu": {"effective_coordination_number": 4.6, "oxygen_bond_angstrom": 2.152, "share_of_its_oxygens_on_Si": 0.48, "share_of_its_oxygens_on_Hf": 0.52}}, "Si_O_Si_bridges": 40, "oxygens_on_one_Si": 16, "O_O_bonds": 0}, "structure_from_the_learned_potentials": {"cell_angstrom": [10.5, 10.5, 29.0], "elements": "O O Si O Si O O O O O Si Si O O O O O O O Si O O Si O O O O O Si O O O O Si O Si O Si O O Si O O O Si O O O Si O Si Si Si Si Si O O O O O O O O O Si Si Si Si O Si O Si Hf O O O Hf Hf O O O O O O Hf Hf O O O O O O O O O O O O O O O Hf Hf O O Hf Hf O O Hf Hf O O O Hf O O Hf Hf Hf O Hf O O O O O Hf O O Hf Hf O Hf O O O O Hf Hf O O Hf Hf Ge O Ge O O O O Lu O O O O O Lu Lu Lu Ge Ge O O O O", "tags": "0001001101111000001110110011010100000101011001001011111111001111100000001122122121212221211112212222221121111222212211221121211222112111121211121111111111111111111111", "positions_angstrom": [[3.497, 2.172, 6.184], [4.709, 10.22, 8.511], [0.591, 2.062, 8.546], [7.512, 2.644, 9.157], [2.102, 1.363, 6.194], [1.678, 7.81, 5.086], [0.875, 1.931, 10.134], [3.768, 1.694, 10.61], [9.574, 1.588, 8.202], [8.58, 0.726, 10.527], [6.834, 4.002, 9.628], [9.274, 5.149, 11.275], [5.375, 3.828, 10.307], [1.025, 2.388, 5.529], [9.637, 4.157, 6.277], [4.038, 8.484, 5.738], [7.383, 0.137, 8.153], [5.687, 0.768, 6.344], [5.045, 8.316, 10.503], [3.963, 3.298, 10.856], [9.932, 6.272, 10.343], [10.448, 8.305, 8.819], [4.814, 1.011, 9.536], [7.771, 4.788, 10.725], [1.365, 6.654, 7.467], [8.922, 6.267, 7.898], [7.985, 7.891, 9.875], [2.378, 7.933, 9.728], [2.509, 8.99, 5.844], [8.01, 7.685, 13.776], [2.26, 10.498, 5.319], [7.223, 2.125, 12.451], [4.19, 7.248, 8.115], [8.236, 1.189, 9.021], [9.948, 6.637, 5.552], [6.011, 10.142, 7.486], [7.526, 5.428, 5.857], [3.94, 7.458, 9.759], [5.747, 3.474, 6.259], [8.615, 8.73, 16.151], [4.978, 2.168, 6.799], [9.116, 5.653, 12.82], [10.284, 3.916, 11.26], [4.911, 2.234, 8.442], [9.001, 5.64, 6.406], [8.749, 5.629, 15.583], [5.216, 6.1, 6.219], [1.629, 1.094, 7.743], [1.173, 3.119, 11.18], [0.963, 3.523, 7.906], [5.082, 10.408, 15.014], [9.261, 7.234, 9.186], [7.3, 0.787, 11.572], [1.666, 3.923, 13.916], [9.124, 6.468, 14.206], [3.846, 6.115, 10.778], [4.226, 3.87, 12.425], [2.484, 3.902, 10.55], [6.573, 4.87, 8.312], [2.074, 9.091, 7.397], [7.224, 9.89, 12.328], [6.064, 0.752, 10.478], [1.618, 2.792, 12.719], [1.054, 2.606, 19.643], [7.396, 8.504, 15.086], [6.244, 4.941, 6.705], [4.938, 7.596, 6.747], [1.471, 7.997, 8.392], [6.199, 8.6, 7.019], [1.042, 6.544, 5.868], [1.518, 5.007, 5.584], [0.704, 3.779, 6.304], [9.865, 9.096, 19.744], [4.551, 5.094, 20.218], [6.335, 6.515, 22.098], [9.835, 3.992, 21.909], [6.331, 3.817, 19.75], [8.084, 5.4, 22.391], [8.08, 9.279, 23.844], [0.992, 7.838, 19.992], [6.334, 3.991, 21.907], [6.334, 2.362, 18.229], [2.834, 6.514, 22.1], [2.754, 10.272, 18.267], [4.584, 5.401, 22.39], [1.083, 0.152, 22.376], [8.087, 6.84, 23.911], [8.169, 10.367, 20.281], [9.833, 1.272, 22.09], [6.048, 7.762, 18.143], [8.043, 5.072, 20.271], [0.915, 2.568, 16.818], [4.09, 6.619, 16.324], [4.582, 9.28, 23.848], [4.584, 6.839, 23.914], [3.121, 2.373, 17.896], [6.331, 9.243, 21.895], [4.582, 4.026, 23.86], [9.834, 6.518, 22.089], [4.582, 1.584, 23.905], [9.834, 9.246, 21.893], [6.335, 7.99, 23.481], [4.607, 6.406, 18.515], [4.588, 10.345, 20.145], [2.834, 9.241, 21.894], [4.753, 1.036, 18.442], [9.636, 3.881, 19.78], [4.578, 2.532, 20.016], [6.277, 5.19, 18.227], [1.083, 5.4, 22.389], [9.834, 7.988, 23.476], [1.085, 4.026, 23.861], [1.083, 1.584, 23.907], [4.596, 0.075, 16.593], [2.834, 7.989, 23.481], [2.833, 1.267, 22.089], [9.709, 5.284, 18.25], [2.923, 3.601, 19.862], [9.834, 2.734, 23.488], [6.334, 2.733, 23.487], [8.072, 2.554, 20.172], [1.176, 1.093, 18.337], [8.082, 4.026, 23.863], [1.071, 5.099, 20.186], [2.832, 3.99, 21.905], [4.527, 7.805, 20.064], [4.15, 9.183, 14.561], [4.582, 0.151, 22.375], [1.079, 6.839, 23.911], [6.333, 1.267, 22.092], [8.039, 1.235, 18.68], [1.122, 6.294, 18.542], [8.083, 1.584, 23.909], [2.795, 8.942, 19.841], [1.112, 10.412, 20.212], [6.544, 7.271, 15.715], [6.513, 10.39, 18.379], [1.082, 9.279, 23.847], [9.952, 4.119, 16.44], [8.084, 0.154, 22.375], [9.855, 0.141, 18.279], [0.198, 3.979, 14.56], [6.365, 8.937, 19.762], [2.834, 2.733, 23.485], [3.68, 5.642, 12.438], [10.327, 7.724, 17.705], [5.27, 6.158, 15.125], [2.982, 4.836, 18.211], [10.459, 7.316, 14.649], [4.856, 6.547, 13.386], [1.168, 5.147, 16.718], [3.188, 8.844, 16.372], [2.77, 7.541, 18.221], [4.977, 1.328, 14.332], [9.119, 2.853, 17.87], [8.221, 7.928, 19.508], [1.182, 9.476, 16.006], [7.873, 6.654, 17.766], [5.805, 2.999, 13.665], [6.805, 8.1, 11.523], [2.364, 3.683, 16.794], [10.371, 8.395, 16.061], [6.654, 9.895, 14.981], [2.829, 3.63, 15.084], [5.906, 4.578, 15.026], [2.131, 5.372, 13.21]]}, "structure_after_r2SCAN": {"cell_angstrom": [10.5, 10.5, 29.0], "elements": "O O Si O Si O O O O O Si Si O O O O O O O Si O O Si O O O O O Si O O O O Si O Si O Si O O Si O O O Si O O O Si O Si Si Si Si Si O O O O O O O O O Si Si Si Si O Si O Si Hf O O O Hf Hf O O O O O O Hf Hf O O O O O O O O O O O O O O O Hf Hf O O Hf Hf O O Hf Hf O O O Hf O O Hf Hf Hf O Hf O O O O O Hf O O Hf Hf O Hf O O O O Hf Hf O O Hf Hf Ge O Ge O O O O Lu O O O O O Lu Lu Lu Ge Ge O O O O", "tags": "0001001101111000001110110011010100000101011001001011111111001111100000001122122121212221211112212222221121111222212211221121211222112111121211121111111111111111111111", "positions_angstrom": [[3.497, 2.172, 6.184], [4.709, 10.22, 8.511], [0.591, 2.062, 8.546], [7.462, 2.618, 9.137], [2.102, 1.363, 6.194], [1.678, 7.81, 5.086], [0.875, 1.821, 10.106], [3.77, 1.675, 10.594], [9.574, 1.588, 8.202], [8.556, 0.794, 10.556], [6.807, 3.982, 9.613], [9.292, 5.106, 11.161], [5.352, 3.839, 10.316], [1.025, 2.388, 5.529], [9.637, 4.157, 6.277], [4.038, 8.484, 5.738], [7.383, 0.137, 8.153], [5.687, 0.768, 6.344], [5.026, 8.24, 10.518], [3.919, 3.284, 10.785], [9.994, 6.2, 10.241], [10.448, 8.305, 8.819], [4.827, 0.997, 9.537], [7.773, 4.757, 10.68], [1.365, 6.654, 7.467], [8.922, 6.267, 7.898], [8.014, 7.855, 9.866], [2.368, 7.946, 9.73], [2.509, 8.99, 5.844], [7.532, 7.339, 13.674], [2.26, 10.498, 5.319], [7.064, 2.006, 12.575], [4.19, 7.248, 8.115], [8.236, 1.189, 9.021], [9.948, 6.637, 5.552], [6.011, 10.142, 7.486], [7.526, 5.428, 5.857], [3.904, 7.42, 9.76], [5.747, 3.474, 6.259], [7.925, 8.947, 15.785], [4.978, 2.168, 6.799], [9.172, 5.701, 12.661], [10.258, 3.836, 11.178], [4.911, 2.234, 8.442], [9.001, 5.64, 6.406], [8.346, 5.201, 15.219], [5.216, 6.1, 6.219], [1.629, 1.094, 7.743], [1.143, 3.036, 11.101], [0.963, 3.523, 7.906], [4.247, 9.986, 14.659], [9.289, 7.217, 9.164], [7.285, 0.736, 11.606], [1.401, 3.725, 13.792], [8.786, 6.279, 14.091], [3.73, 6.075, 10.786], [4.082, 3.799, 12.377], [2.428, 3.856, 10.463], [6.573, 4.87, 8.312], [2.074, 9.091, 7.397], [7.346, 9.826, 12.343], [6.041, 0.677, 10.52], [1.56, 2.62, 12.606], [0.318, 2.185, 19.304], [6.791, 8.144, 14.93], [6.244, 4.941, 6.705], [4.938, 7.596, 6.747], [1.471, 7.997, 8.392], [6.199, 8.6, 7.019], [1.042, 6.544, 5.868], [1.518, 5.007, 5.584], [0.704, 3.779, 6.304], [9.133, 8.704, 19.53], [3.822, 4.662, 20.026], [5.62, 6.092, 21.855], [9.12, 3.569, 21.665], [5.586, 3.349, 19.51], [7.37, 4.977, 22.147], [7.365, 8.856, 23.6], [0.26, 7.422, 19.779], [5.62, 3.568, 21.663], [5.617, 1.928, 17.97], [2.119, 6.092, 21.856], [2.149, 9.861, 18.058], [3.869, 4.978, 22.147], [0.368, -0.271, 22.132], [7.372, 6.417, 23.667], [7.435, 9.994, 20.037], [9.118, 0.849, 21.847], [5.42, 7.249, 18.09], [7.341, 4.687, 19.929], [0.324, 2.146, 16.516], [3.612, 6.358, 16.196], [3.867, 8.857, 23.604], [3.869, 6.416, 23.67], [2.45, 1.921, 17.679], [5.616, 8.82, 21.651], [3.867, 3.603, 23.616], [9.119, 6.095, 21.845], [3.867, 1.161, 23.661], [9.12, 8.823, 21.649], [5.62, 7.567, 23.237], [3.869, 6.001, 18.336], [3.909, 9.934, 19.927], [2.119, 8.818, 21.65], [4.056, 0.581, 18.186], [8.99, 3.384, 19.486], [3.874, 2.087, 19.787], [5.466, 4.693, 18.025], [0.368, 4.977, 22.146], [9.12, 7.565, 23.232], [0.37, 3.603, 23.618], [0.368, 1.161, 23.663], [3.924, -0.376, 16.293], [2.119, 7.566, 23.238], [2.118, 0.844, 21.845], [9.083, 4.808, 17.99], [2.203, 3.144, 19.634], [9.119, 2.311, 23.245], [5.619, 2.31, 23.243], [7.385, 2.148, 19.889], [0.49, 0.592, 17.945], [7.368, 3.603, 23.619], [0.388, 4.682, 19.943], [2.117, 3.568, 21.662], [3.75, 7.402, 19.858], [3.054, 8.994, 14.249], [3.867, -0.272, 22.131], [0.364, 6.416, 23.667], [5.618, 0.844, 21.849], [7.332, 0.829, 18.391], [0.36, 5.908, 18.325], [7.368, 1.161, 23.665], [2.055, 8.52, 19.608], [0.407, 9.996, 19.937], [6.264, 6.844, 15.769], [5.816, 9.943, 18.112], [0.368, 8.856, 23.603], [9.394, 3.703, 16.094], [7.369, -0.269, 22.132], [9.117, -0.271, 18.062], [-0.109, 3.659, 14.321], [5.646, 8.556, 19.566], [2.119, 2.31, 23.241], [3.457, 5.537, 12.409], [9.408, 7.417, 17.588], [4.906, 5.81, 15.152], [2.347, 4.387, 18.014], [9.928, 7.253, 14.768], [4.573, 6.36, 13.477], [0.557, 4.759, 16.535], [2.418, 8.492, 16.14], [2.002, 7.123, 17.967], [4.448, 0.931, 14.048], [8.451, 2.415, 17.552], [7.504, 7.514, 19.524], [0.401, 9.445, 16.237], [7.197, 6.024, 18.008], [5.419, 2.658, 13.664], [6.826, 8.058, 11.493], [1.76, 3.283, 16.618], [9.557, 8.371, 16.084], [5.65, 9.129, 14.483], [2.465, 3.376, 15.022], [5.457, 4.196, 15.091], [1.896, 5.198, 13.161]]}, "run_times": ["melt and quench of 2 cells with the learned potential PET-MAD, 64 runs (166 atoms): 2,081 to 5,269 s each on 4 vCPUs (AMD EPYC, Intel Xeon).", "r²SCAN relaxation, 128 runs (166 atoms): 111 to 739 s each on 16 vCPUs (AMD EPYC, Intel Xeon).", "HSE06 single point, 4 runs (166 atoms): 415 to 2,049 s each on 16 vCPUs (AMD EPYC, Intel Xeon)."]}